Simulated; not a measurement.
{"formula": "AuGa", "space_group": "Pnma", "property": "relaxed structure and formation energy", "method": {"name": "r²SCAN", "program": "our DFT code", "known_error": "On alloys and other crystals with few anions or none in our tests, it missed measured formation enthalpies by 0.05 eV per atom and volumes by 1.5% on average."}, "notes": ["The values with spin–orbit coupling rest on a further run, with no atom moved. All the others leave it out. In our tests on six compounds, our DFT code and VASP differed by 0.01 eV per atom on average in the coupling's effect on the formation energy.", "The hull is built from a list of measured and predicted phases of these elements, in the same method. Most of those were relaxed by a learned potential and then loosely by DFT, which in a few left the potential's cell as it was.", "In our tests the cohesive energies of 22 transition metals missed by 0.4 eV per atom on average, and a compound carries its elements' errors in proportion.", "The states at the Fermi level are averaged over about 0.1 eV.", "The formation energy is relative to fcc Au and α-Ga.", "Our list of phases has no other structure of this formula, so none was compared."], "caution": "Some of these results are doubtful; see the notes after them.", "values": {"formation_energy_eV_per_atom": -0.22, "energy_above_hull_meV_per_atom": 0, "cohesive_energy_eV_per_atom": 3.35, "band_gap_eV": 0.0, "states_at_fermi_level_per_eV_per_atom": 0.24, "unenhanced_sommerfeld_coefficient_mJ_per_K2_per_mol_of_atoms": 0.58, "density_g_per_cm3": 12.48, "volume_Å3_per_atom": 17.74, "magnetic_order": "none", "formation_energy_with_spin_orbit_eV_per_atom": -0.236, "band_gap_with_spin_orbit_eV": 0.0, "states_at_fermi_level_with_spin_orbit_per_eV_per_atom": 0.24, "dimensions_of_bonding": 3, "is_polar": false, "nearest_neighbours_Å": {"Au–Ga": 2.6}, "neighbours": {"Au": "6 Ga at 2.60 to 2.75 Å and 2 Au at 3.02 Å", "Ga": "6 Au at 2.60 to 2.75 Å and 2 Ga at 3.01 Å"}, "lowest_mixture_of_other_formulas": [{"formula": "Au3Ga2", "space_group": "Pnma", "share_of_atoms": 0.625, "formation_energy_eV_per_atom": -0.187, "structure_is_from": "Alexandria"}, {"formula": "AuGa2", "space_group": "Fm-3m", "share_of_atoms": 0.375, "formation_energy_eV_per_atom": -0.225, "structure_is_from": "the Materials Project"}], "energy_above_that_mixture_meV_per_atom": -19}, "measured": ["Measured at an unlisted temperature: a = 6.267 Å, b = 3.421 Å and c = 6.397 Å (Wyckoff, Crystal Structures, volume 1, 1963; COD 9008926). The relaxed volume is 3.5% larger. In the measured cell, the relaxed fractional coordinates put every atom within 0.14 Å of its measured place.", "The measured melting point is 735 K (quoted by Jendrzejczyk-Handzlik, Journal of Phase Equilibria and Diffusion, 2017).", "The measured superconducting critical temperature is 1.2 K (quoted by Khan and Raub, Gold Bulletin, 1975).", "Measured: band gap 0 eV (B31, a metal, no gap).", "Measured: volume 17.14 Å³/atom (diffraction)."], "structure": {"cell": {"a": 6.101, "b": 3.658, "c": 6.36}, "sites": [["Au", "4c", 0.0043, 0.25, 0.1886], ["Ga", "4c", 0.1793, 0.25, 0.5759]], "relaxed_in": "r²SCAN", "before_relaxation": {"source": "a measured one from the Crystallography Open Database", "space_group": "Pnma", "cell": {"a": 6.267, "b": 3.421, "c": 6.397}, "sites": [["Au", "4c", 0.01, 0.25, 0.184], ["Ga", "4c", 0.195, 0.25, 0.59]]}}, "notes_on_the_results": {"notes": ["DFT reaches this structure both by itself and after a learned potential has taken the relaxation's first steps. No distortion of lower symmetry was looked for, except any that an order of spins or orbitals brings, so the crystal may be unstable against one.", "Its cell's b ends 7% longer than in the measured structure from which it began, which is beyond the usual error.", "The relaxed crystal is itself among the listed phases, one from the Materials Project, and the Materials Project or the COD lists a sample in its space group.", "No lower state came from starting with parallel spins."]}, "run_times": {"relaxation_and_ground_state": ["Our DFT code, r²SCAN single point, 6 runs (8 atoms): from 5 s (224 k-points, light settings) to 25 s (224 k-points, spin-polarised, light settings) on 4 vCPUs (AMD EPYC), summing to 80 s.", "Our DFT code, r²SCAN relaxation (8 atoms, 240 k-points, 8 steps): 24 s on 16 vCPUs (AMD EPYC).", "Our DFT code, r²SCAN relaxation, 2 runs (8 atoms, 108 k-points): 9 s (2 steps) and 32 s (7 steps) on 4 vCPUs (AMD EPYC).", "Our DFT code, r²SCAN single point with band energies (8 atoms, 320 k-points, bands at 280 k-points): 12 s on 16 vCPUs (AMD EPYC).", "Our DFT code, r²SCAN single point with density of states (8 atoms, 128 k-points, 1,024-point k-mesh for the density of states): 16 s on 4 vCPUs (AMD EPYC).", "Our DFT code, r²SCAN+SOC single point with density of states (8 atoms, 128 k-points, 1,024-point k-mesh for the density of states): 2.5 min on 16 vCPUs (Intel Xeon).", "Together these used 58 vCPU-minutes."]}}